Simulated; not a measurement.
{"formula": "ZnGa2O4", "space_group": "Fd-3m", "property": "relaxed structure and ground state", "method": {"name": "AM05", "program": "VASP 6.6.1", "in_general": "The crystal is relaxed with density functional theory in VASP, a plane-wave PAW code, using AM05, a GGA functional, with spin. DFT starts from a learned potential's guess (PET-MAD or PET-OMat) where that lies near the starting structure, and from the starting structure too where the guess goes far. A few collinear magnetic orders are tried wherever a moment survives, and the relaxation keeps the starting symmetry unless such an order lowers it. All this is at 0 K, for perfectly ordered crystals, without zero-point energy, spin–orbit coupling, a Hubbard U or long-range dispersion forces. VASP gives the energies, forces and stresses, and our own optimiser moves the atoms and the cell, with the stress corrected for the finite cutoff."}, "structure": {"origin_choice": 2, "cell": {"a": 8.354}, "sites": [["Zn", "8a", 0.125, 0.125, 0.125], ["Ga", "16d", 0.5, 0.5, 0.5], ["O", "32e", 0.2614, 0.2614, 0.2614]], "relaxed_in": "AM05", "starting_structure": "a calculated one from the Materials Project", "before_relaxation": {"space_group": "Fd-3m", "origin_choice": 2, "cell": {"a": 8.342}, "sites": [["Zn", "8a", 0.125, 0.125, 0.125], ["Ga", "16d", 0.5, 0.5, 0.5], ["O", "32e", 0.2615, 0.2615, 0.2615]]}}, "values": {"volume_Å3_per_atom": 10.41, "density_g_per_cm3": 6.12, "band_gap_eV": 2.57, "least_direct_gap_eV": 2.76, "magnetic_order": "none"}, "notes_on_the_results": {"notes": ["Relaxed ZnGa₂O₄: space group Fd-3m, 14 atoms in the primitive cell, 10.41 Å³ per atom, 6.12 g/cm³", "Neighbours: Zn has 4 O at 1.97 Å [ZnO₄ tetrahedron]. Ga has 6 O at 2.00 Å [GaO₆ octahedron, angles 84 to 96°]. O has 1 Zn at 1.97 Å and 3 Ga at 2.00 Å. The shortest Ga–Ga distance is 2.95 Å, Zn–Ga 3.46 Å and Zn–Zn 3.62 Å.", "Elemental O couldn't be calculated in AM05, so there is no formation energy.", "Magnetism: no moments survive from a start with parallel spins.", "Band gap (AM05): 2.57 eV, indirect, from a point near k = (0.56, 0.56, 0) to Γ. The least direct gap is 2.76 eV, at Γ. Here k is in the reciprocal axes of the conventional cell."]}, "run_times": {"this_calculation": ["VASP, AM05 single point, 2 runs (14 atoms): 18 s (3×3×3 k-mesh, spin-polarised, light settings) and 25 s (5×5×5 k-mesh) on 16 vCPUs (AMD EPYC).", "The learned potential PET-OMat, finite-difference Hessian to precondition DFT's relaxation (14 atoms): 9 s on 4 vCPUs (AMD EPYC).", "VASP, AM05 relaxation (14 atoms, 3×3×3 k-mesh, 3 steps): 43 s on 16 vCPUs (AMD EPYC).", "VASP, AM05 single point with band energies (14 atoms, 4×4×4 k-mesh, bands at 42 k-points): 58 s on 16 vCPUs (AMD EPYC).", "Together these used 39 vCPU-minutes."]}}